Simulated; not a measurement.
{"formula": "MgSiP2", "space_group": "Pna2_1", "property": "point defect", "of": {"defect": "As on Si's site"}, "method": {"name": "r²SCAN supercell at one k-point, searched from several starting structures in PBEsol, corrected for its size, and set against HSE06's band edges", "program": "VASP 6.6.1, with our DFT code for the band edges and the permittivity, and pydefect 0.10.1 for the correction"}, "notes": ["Charges from +1 to −1 were calculated, in a supercell of 64 atoms whose images lie 12.2 Å apart. There, at one mean-value k-point, away from Γ, VASP relaxed ten defect structures with PBEsol, and then, with r²SCAN, the best at each charge that the defect held. A relaxation stops, often at its first step in the second functional, once it is predicted to gain under 4 meV more in the first or 8 meV in the second, and that gain is counted. One that runs out of steps may have up to 50 meV left. The size correction (after Kumagai and Oba) uses a static permittivity of 9.7 to 10.4 by axis.", "The remaining notes are on the crystal's structure and ground state.", "The gap in r²SCAN is typically 20 to 30% too narrow, by our tests."], "caution": "Some of these results are doubtful; see the notes after them.", "structure": {"cell": {"a": 6.574, "b": 8.04, "c": 6.349}, "sites": [["Mg", "4a", 0.0881, 0.1205, 0], ["Si", "4a", 0.0694, 0.626, 0.0038], ["P", "4a", 0.0524, 0.6072, 0.3593], ["P", "4a", 0.1029, 0.1458, 0.3997]], "relaxed_in": "r²SCAN", "starting_structure": "a calculated one from the Alexandria database"}, "values": {"host_band_gap_eV": 2.54, "stable_charges": [1, 0, -1], "transition_levels": [{"charges": "+1/0", "above_valence_band_eV": 1.49, "below_conduction_band_eV": 1.05}, {"charges": "0/-1", "above_valence_band_eV": 1.91, "below_conduction_band_eV": 0.64}], "formation_energy_with_fermi_level_at_valence_band_top_eV": {"+1": 0.08, "0": 1.57, "-1": 3.48}, "formation_energy_with_fermi_level_in_mid_gap_eV": 1.35, "growth_for_these_energies": {"favours_the_defect": "most", "chemical_potentials_from_elements_at_0_K_eV": {"As": -0.06, "Si": -0.46}, "in_equilibrium_with": ["solid MgP₄ from the Materials Project", "solid Mg₃As₂ from the Materials Project", "solid MgAs₄ from the Materials Project"]}, "unpaired_electrons": {"+1": 0, "0": 1, "-1": 0}, "capture_of_a_carrier": {"charge_before": 0, "captures": "hole", "zero_phonon_line_eV": 1.49, "relaxation_energy_eV": 0.21, "mean_phonon_energy_meV": 42, "huang_rhys_factor": 5.0, "classical_barrier_to_nonradiative_capture_eV": 1.95, "emission_peak_if_radiative_eV": 1.28, "emission_width_at_300_K_eV": 0.27}}, "ground_state": {"method": "r²SCAN", "program": "our DFT code", "energy_above_hull_meV_per_atom": 0, "magnetic_order": "none"}, "notes_on_the_results": {"notes": ["Aligned by the mean electrostatic potential, HSE06's valence-band top lies 0.31 eV below r²SCAN's, and its conduction-band bottom 0.10 eV above r²SCAN's, whose gap is 2.13 eV with the supercell's settings. Unless it is said below, a deep level stays put while those edges move, so its depth changes by that edge's shift.", "At a charge of +1, it has 4 P at 2.30 to 2.34 Å, where Si had 4 P at 2.24 to 2.27 Å. At a charge of 0, with one unpaired electron and 80% of the atoms' spin on one As and four P, it has 4 P at 2.36 to 2.40 Å, where Si had 4 P at 2.24 to 2.27 Å. At a charge of −1, it has 4 P at 2.42 to 2.48 Å, where Si had 4 P at 2.24 to 2.27 Å.", "At a charge of 0 the defect can capture a hole from the valence-band top, which frees 1.49 eV. The atoms then move, by 1.3 amu^½ Å in mass-weighted distance, and give 0.21 eV to phonons, so the emission peaks at 1.28 eV. Of that relaxation, 0.05 eV is the correction for the cell's size, mostly for the ions' polarisation beyond it. The motion and its forces are only those within the cell. By the forces that set off that motion, the phonons' mean energy is 42 meV, and so the Huang–Rhys factor is 5.0. That makes the band 0.22 eV wide at half its height in the cold, and 0.27 eV at 300 K. The two states' parabolas cross 1.9 eV up, which is the classical barrier to capture without light. Any error in HSE06's gap passes into these energies. Stiff modes rule the phonons' mean energy, so the Huang–Rhys factor is a lower bound. In our tests in GaN, this method's emission peaks were 0.15 to 0.9 eV too low.", "Only the nearest neighbours are listed, so longer bonds may be left out. HSE06 often makes so wide a gap too narrow, by a few tenths of an eV or, in the widest, by over 2 eV, so levels may lie further from one edge or both than is given, and one just inside the true gap may be missed. The edges' error also passes into the formation energies of charged states, and of those with a shallow or localised carrier.", "Another form of this crystal is 2 meV per atom lower, so this one may be unstable to a distortion that this supercell can't hold."], "on_the_method": {"known_error": "Twenty donors' levels were 0.15 eV from measured ones on average, but the seven deeper than 0.1 eV were 0.4 off and the worst 1.4; formation energies were 0.5 eV off for Schottky and Frenkel pairs, nearly all in halides, and a like calculation of neutral oxygen vacancies was 0.8 eV off."}}, "run_times": {"this_property": ["Our DFT code, r²SCAN single point (16 atoms, 36 k-points): 12 s on 4 vCPUs (AMD EPYC).", "Our DFT code, HSE06 single point with band energies (16 atoms, 36 k-points, bands at 6 k-points): 2.0 min on 16 vCPUs (AMD EPYC).", "Our DFT code, r²SCAN single point with band energies (16 atoms, 64 k-points, bands at 4 k-points): 15 s on 4 vCPUs (AMD EPYC).", "Our DFT code, r²SCAN DFPT Γ-point phonons, permittivity and Born charges with their ground state (16 atoms, 48 k-points, 180-point k-mesh for the density and further k-points of its own for the field's response): 90 s on 16 vCPUs (AMD EPYC).", "pydefect, finite-size charge corrections, 12 runs: 2 to 3 s each on 4 vCPUs (Intel Xeon), summing to 25 s.", "Its runs, timed or not, include those on the perfect crystal, and any on an element, but not those behind its hull of competing phases."]}}